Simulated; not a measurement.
{"series": "Loss of NHMe from Ga(NHMe)Z2 as a radical, in the gas", "what_changes": "the ligand Z, which stays", "about": "These values are gathered from the members' own records, and the series may have further members that aren't given here. A pair of members is compared in the methods that have both. The methods disagree on it if two put it in opposite orders, each by more than any stated margin, and it's otherwise too close to tell if one is within that margin. Signs are counted likewise. A percentage is null where the mean size is within the margin. Agreement between methods doesn't show that they're right.", "quantities": [{"quantity": "the reaction's enthalpy at 298 K, in kJ/mol", "methods_and_checks": ["Single points, in Gaussian bases, on PBE0-D3(BJ) structures, with shared vibrational and spin–orbit terms. CCSD(T) is in a triple-zeta basis, with MP2's correction to quadruple zeta. A member may never have been made. The check that follows covers only the members that are marked as within it. On 36 measured main-group bond enthalpies (nearly all to H, halogens or alkyls, and none of them to Ga or In), ωB97M-V is off by a mean of 10 kJ/mol (3.1%), and passes the marks that were set beforehand."], "members": [{"member": "GaH2(NHMe) (Z = H)", "ωB97M-V": 359.4, "PBE0-D3(BJ)": 348.8, "r²SCAN-D4": 342.0, "ωB97M(2)": 370.9, "CCSD(T)": 371.3}, {"member": "GaMe2(NHMe) (Z = Me)", "ωB97M-V": 357.8, "PBE0-D3(BJ)": 345.3, "r²SCAN-D4": 336.9, "ωB97M(2)": 367.9, "CCSD(T)": 369.0}, {"member": "GaCl2(NHMe) (Z = Cl)", "ωB97M-V": 330.2, "PBE0-D3(BJ)": 318.0, "r²SCAN-D4": 308.1, "ωB97M(2)": 342.0, "CCSD(T)": 344.2}, {"member": "Ga(NHMe)3 (Z = NHMe, methylamido)", "ωB97M-V": 338.6, "PBE0-D3(BJ)": 324.1, "r²SCAN-D4": 308.9, "ωB97M(2)": 345.7, "CCSD(T)": 347.2}], "agreement": {"margin": 4.0, "all methods": {"on_each_member's_sign": {"agree": 4, "disagree": 0}, "on_each_pair's_order": {"agree": 4, "disagree": 0, "too_close_to_tell": 2}}, "PBE0-D3(BJ) against ωB97M-V": {"on_each_member's_sign": {"agree": 4, "disagree": 0}, "on_each_pair's_order": {"agree": 5, "disagree": 0, "too_close_to_tell": 1}, "mean_difference": -12.4, "mean_absolute_difference_as_percent_of_the_mean_size": 3.6, "mean_absolute_difference_in_changes_between_members_as_percent_of_their_mean_size": 11.2}, "r²SCAN-D4 against ωB97M-V": {"on_each_member's_sign": {"agree": 4, "disagree": 0}, "on_each_pair's_order": {"agree": 4, "disagree": 0, "too_close_to_tell": 2}, "mean_difference": -22.5, "mean_absolute_difference_as_percent_of_the_mean_size": 6.5, "mean_absolute_difference_in_changes_between_members_as_percent_of_their_mean_size": 35.7}, "ωB97M(2) against ωB97M-V": {"on_each_member's_sign": {"agree": 4, "disagree": 0}, "on_each_pair's_order": {"agree": 4, "disagree": 0, "too_close_to_tell": 2}, "mean_difference": 10.1, "mean_absolute_difference_as_percent_of_the_mean_size": 2.9, "mean_absolute_difference_in_changes_between_members_as_percent_of_their_mean_size": 14.5}, "CCSD(T) against ωB97M-V": {"on_each_member's_sign": {"agree": 4, "disagree": 0}, "on_each_pair's_order": {"agree": 4, "disagree": 0, "too_close_to_tell": 2}, "mean_difference": 11.4, "mean_absolute_difference_as_percent_of_the_mean_size": 3.3, "mean_absolute_difference_in_changes_between_members_as_percent_of_their_mean_size": 15.8}}}, {"quantity": "the length of the bond that breaks, in Å", "methods_and_checks": ["Relaxed in PBE0-D3(BJ), in the DFT code. On 33 measured gas-phase bond lengths, PBE0-D3(BJ) is off by a mean of 0.009 Å (0.5%), and passes the marks that were set beforehand."], "members": [{"member": "GaH2(NHMe) (Z = H)", "PBE0-D3(BJ)": 1.805}, {"member": "GaMe2(NHMe) (Z = Me)", "PBE0-D3(BJ)": 1.818}, {"member": "GaCl2(NHMe) (Z = Cl)", "PBE0-D3(BJ)": 1.781}, {"member": "Ga(NHMe)3 (Z = NHMe, methylamido)", "PBE0-D3(BJ)": 1.81}]}]}